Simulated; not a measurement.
{"material": "amorphous Sn₅₆Si₂₃In₂₁ oxide", "nominal_atomic_percent": {"In": 7.25, "O": 65.46, "Si": 7.94, "Sn": 19.34}, "how_its_cells_were_made": "The learned potential PET-MAD-S 1.6 cooled 6 melts of about 100 atoms (starting temperature 3100 to 4100 K) at 69 to 89 K/ps, with its pressure corrected to DFT's, to 45% of their starting temperature, and then to 300 K in a few ps. VASP, in r²SCAN+rVV10 without spin, then relaxed each glass's atoms and volume at 0 K. Springs kept the hot anions from pairing. So fast a quench leaves more disorder than a real glass has, and the composition may really crystallise or unmix.", "cells": 6, "density": {"method": "The volume that VASP's r²SCAN+rVV10 gave after the learned potential's quench.", "known_error": "It was 4% from the measured density (root mean square) in 45 oxide glasses and dense films.", "g_per_cm3": 5.68}, "thermal_conductivity": {"method": "Calculated by the harmonic theory of Allen and Feldman, in r²SCAN+rVV10 without spin, by our plane-wave PAW DFT code. That relaxed each cell's atoms again at its volume, to 0.003 eV/Å, and found its force constants by perturbation theory, at 500 eV and Γ. They were interpolated to 4×4×4 wavevectors, with the long-ranged forces of the Born charges. A mode's diffusivity sums its couplings to the others by the heat flux, and we gave that sum's delta function a Gaussian's standard deviation of 1.1 to 1.2 meV, which is four spacings of the lower half of the modes. The modes have Bose–Einstein statistics, and the structure is frozen at every temperature. Anharmonicity, the long free paths of sound waves, any electrons' heat and a film's interfaces are left out.", "known_error": "It usually reads low, and it failed its check on films. For about 55 bulk oxide glasses at room temperature, it gave a median 0.8 of the measured value, and 0.65 to 1.1 for eight in ten. About a quarter of those were measured as diffusivities, which we multiplied by our own heat capacities. For 19 oxide and nitride films the median was 0.8 too, but that range was 0.5 to 1.6, and it predicted the changes between one laboratory's films no better than assuming none. In–Zn and In–Ga–Zn oxides read 0.45 to 0.75, and no oxide of Hf or Zr could be checked. Other temperatures are nearly unchecked, and the cold values can be much lower still, as Si₃N₄'s was at 100 K.", "numerical_tests": "In tests on three to fourteen oxide cells each, other k-points, a higher cutoff or HSE06 moved the value at 300 K by under 2%. Twice the atoms moved Al₂O₃'s by 2%, and SiO₂'s by −1 ± 8%. VASP's force constants, with our own sum, agreed within 3% in two cells.", "at_300_k_w_per_m_k": 0.687, "its_standard_error_over_the_cells": 0.02, "by_cell_at_300_k_w_per_m_k": {"1": 0.625, "2": 0.749, "3": 0.673, "4": 0.713, "5": 0.697, "6": 0.668}, "thermal_diffusivity_at_300_k_mm2_per_s": 0.296, "by_temperature_w_per_m_k": {"100 K": 0.388, "150 K": 0.51, "200 K": 0.592, "250 K": 0.648, "300 K": 0.687, "400 K": 0.737, "500 K": 0.764, "600 K": 0.781}}, "minimum_thermal_conductivity": {"method": "Cahill and Pohl's formula, for comparison, with the speeds of sound from Voigt's averages of VASP's r²SCAN+rVV10 elastic constants. For those a learned potential proposed how the ions follow a strain.", "known_error": "For about 75 oxides and nitrides, the value at 300 K was a median 1.0 times the measured one, and 0.7 to 1.6 for eight in ten. Such cells' Young's moduli average about a fifth under the measured ones, so the speeds are probably a tenth low.", "longitudinal_and_transverse_speeds_km_per_s": [5.1, 2.67], "at_300_k_w_per_m_k": 0.94, "at_high_temperature_w_per_m_k": 1.1}, "thermodynamics": {"method": "Our harmonic sums over the same r²SCAN+rVV10 modes of our DFT code, at constant volume.", "known_error": "They weren't checked against measurements. They leave out anharmonicity, expansion, the glass transition and the configurational entropy.", "heat_capacity_j_per_g_k": {"100 K": 0.169, "150 K": 0.252, "200 K": 0.318, "250 K": 0.369, "300 K": 0.408, "400 K": 0.461, "500 K": 0.492, "600 K": 0.512}, "vibrational_entropy_at_300_k_j_per_k_and_mole_of_atoms": 18.9, "zero_point_energy_mev_per_atom": 75.7}, "vibrations": {"method": "Our sums over the same harmonic r²SCAN+rVV10 modes and Allen–Feldman diffusivities of our DFT code, with the cells pooled. A participation ratio is 1 where all atoms share a mode's energy equally.", "known_error": "They weren't checked against measurements. In four cells of various glasses, VASP's wavenumbers agreed within about 5 cm⁻¹ (root mean square). So small a cell describes the lowest band poorly, and overstates a localised mode's participation ratio.", "columns": ["per cent of the modes", "their mean diffusivity in mm²/s", "per cent of the conductivity at 300 K", "their mean participation ratio at Γ", "per cent of the infrared intensity at Γ, by the Born charges of every cell"], "by_wavenumber_per_cm": {"0 to 100": [8.6, 0.578, 23.0, 0.24, 1.1], "100 to 200": [18.4, 0.402, 33.2, 0.33, 5.7], "200 to 300": [15.9, 0.274, 18.2, 0.38, 9.7], "300 to 400": [11.7, 0.182, 8.0, 0.3, 11.4], "400 to 500": [11.7, 0.198, 7.5, 0.27, 16.6], "500 to 600": [11.6, 0.196, 6.2, 0.25, 14.5], "600 to 700": [7.7, 0.146, 2.5, 0.15, 9.1], "700 to 800": [4.8, 0.066, 0.6, 0.06, 6.8], "800 to 900": [2.9, 0.07, 0.3, 0.06, 6.1], "900 to 1000": [3.7, 0.069, 0.3, 0.07, 9.1], "1000 to 1100": [2.4, 0.075, 0.1, 0.05, 7.9], "1100 to 1200": [0.5, 0.057, 0.0, 0.03, 1.7], "1200 to 1300": [0.1, 0.021, 0.0, 0.02, 0.3]}}, "dielectric_response": {"method": "Perturbation theory in r²SCAN+rVV10 by our DFT code, on a shifted 2×2×2 mesh, with the ions' part from the harmonic modes at Γ. One soft mode can dominate that part in a cell, so these are medians over every cell.", "known_error": "These weren't themselves checked against measurements. In 356 oxide cells both constants were a median 2% above those of a method in VASP, whose static constant erred by about 25% against measured oxides. That one was 1.6 to 1.8 times too high for five of nine films with much La or Zr, and only 0.4 to 0.6 of the four highest measured constants, those of Nb₂O₅, SrTa₂O₆, LaLuO₃ and a bismuth borate.", "electronic_dielectric_constant": 3.77, "static_dielectric_constant": 12.4, "mean_born_charges_e": {"In": 3.36, "O": -1.97, "Si": 3.4, "Sn": 4.02}}, "run_times": ["r²SCAN+rVV10 relaxation, perturbation theory with a field and Allen–Feldman sums in our DFT code, 6 runs (96 to 104 atoms): 539 to 691 s each on 16 vCPUs (AMD EPYC)."]}